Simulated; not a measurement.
{"property": "adsorption energy beyond DFT", "adsorbate": "MoOCl4", "adsorbate_name": "tetrachlorooxomolybdenum", "adsorbate_formula": "Cl4MoO", "surface": "bare monoclinic HfO₂(-111)", "series": ["Adsorption of compounds of Mo on bare monoclinic HfO₂(-111), changing the ligands", "Adsorption of MoOCl4 on bare oxides, changing the oxide", "Adsorption of MoOCl4 on monoclinic HfO₂(-111), changing how the surface is ended"], "definition": "The energy of the slab with one adsorbate, less those of the relaxed clean slab and the free adsorbate, so that a negative one means binding. It has no zero-point, thermal or spin–orbit term.", "slab": "The slab was cut from the bulk crystal, with 3 trilayers, of which the lowest is held. Its back is bare and relaxed. Its cell has 72 O and 36 Hf, and one adsorbate on one side, which is 0.76 per nm².", "structures": "A value beyond DFT is from single points on r²SCAN+rVV10's lattice and structures, and not at its own minimum. The structure with the adsorbate is the lowest found in which it stays whole, from poses that learned potentials proposed. Its Mo is bonded to 1 O of the surface; 2 of its Cl are each bonded to 1 Hf of the surface.", "methods": {"RPA": "Exact exchange and the RPA's correlation on PBEsol's orbitals, with PAW, cutoffs of 570 eV for the orbitals and 200 eV for the response, and the DFT code's own corrections for that cutoff and for the mesh. It takes the whole slab, without spin, in a cell 24 Å high, with the Γ point, and the free adsorbate in a box. rSE adds renormalised single excitations.", "the functionals": "Plane-wave PAW DFT, with a dipole correction and Gaussian smearing of 0.01 eV, extrapolated to none. r²SCAN+rVV10 relaxed the slabs at a cutoff of 570 eV with the Γ point. rev-vdW-DF2, RPBE-D3, HSE06-D3 and ωB97M-V are self-consistent single points on those structures, at 510 eV (570 for ωB97M-V). D3 is the dftd3 library's, with zero damping for RPBE and Becke–Johnson damping for HSE06. The free adsorbate is in a box, at Γ. The DFT code's cutoffs are the middle of a smooth edge, and its single points have its search for lower electronic states. The slab's runs have no spin, and that with the adsorbate was tested for a magnetic state."}, "known_errors": {"beyond DFT": "This sort of face and adsorbate is unchecked against measurements. Against 13 measured energies of small molecules on bare TiO₂, RPA+rSE erred by 0.23 eV (29%) on average, nearly all by binding too strongly, which missed our marks; RPA erred by 0.06 eV (8%) on average, which met our marks; r²SCAN+rVV10 erred by 0.14 eV (18%) in the same cases. rSE can overshoot in bonds to a metal with an empty d shell. In 76 adsorptions on covalent faces, mostly weak ones (with a median of 0.4 eV), correcting a cluster to CCSD(T) moved RPA+rSE by 0.03 eV (6%) on average, and the RPA alone lay 0.09 eV (17%) from the result. In tests of convergence alone, a finer mesh or a higher response cutoff moved the RPA by 0.01 eV (1%) on average.", "the functionals": "Against 25 measured energies of small molecules on bare MgO, TiO₂ and ZnO, r²SCAN+rVV10 passed our check. It missed them by 0.12 eV on average (20% of their mean), always binding too strongly, and changes between like cases by 0.08 eV (23%). The other methods' errors in the energies were 9% in rev-vdW-DF2, 17% in RPBE-D3, 24% in HSE06-D3 and 19% in ωB97M-V. None of those adsorbates had Cl or Mo, so this case counts as unchecked. In 76 adsorptions of molecules on silicon and, less often, its oxide and nitride, mostly weak ones, the mean differences from our values corrected to CCSD(T) were 8% (0.05 eV) for r²SCAN+rVV10, 10% for rev-vdW-DF2, 12% for ωB97M-V, 15% for RPBE-D3 and 17% for HSE06-D3. In 70 random cases, two searches that were at least as thorough as this one differed by over 0.05 eV in five (by up to 1.2 eV, or about 50%), and in a sixth only one of them found a minimum with the molecule whole. So a lower structure is missed in a few per cent or more. In 25 cases, 1.3 to 2 times the area moved the energy by 0.02 eV on average (1%), and 0.19 at most. In 27 cases on nine crystalline faces, a slab half as thick again moved it by 0.01 eV on average (1%) and 0.08 at most, but on rutile TiO₂(110) the thickness moved it by up to 0.3 eV (12%)."}, "adsorption_energy_eV": {"RPA+rSE": -3.13, "RPA": -2.96, "r²SCAN+rVV10": -3.11, "rev-vdW-DF2": -2.63, "RPBE-D3": -2.65, "HSE06-D3": -3.43, "ωB97M-V": -3.29}, "agreement": "All the methods agree on the sign.", "parts_of_RPA+rSE_eV": {"without_correlation": -1.75, "RPA_correlation": -1.21, "single_excitations": -0.17}, "structure": {"about": "In Å, from the slab's nearest atom, with z along the outward normal.", "cell_ang": [[11.87, 0.0, 0.0], [-4.945, 11.033, 0.0], [0.0, 0.0, 30.0]], "adsorbate": ["Mo 0.38 0.17 1.79", "O 2.01 -0.11 1.87", "Cl -2.19 0.93 1.55", "Cl 0.96 2.63 1.18", "Cl -0.37 -1.92 2.34", "Cl 0.05 1.08 3.86"], "nearest_atoms_of_the_slab": ["O 0.00 0.00 0.00", "Hf -1.93 0.84 -0.97", "Hf 1.38 2.94 -1.42", "O 2.68 -1.06 -0.62", "O -2.98 2.72 -0.63", "O -0.62 2.36 -1.32", "O 3.38 2.53 -0.76", "O -2.98 -1.15 -0.70", "O 0.25 4.73 -1.21", "O -0.34 -2.56 -1.13", "Hf 3.88 0.52 -1.26", "O 1.80 0.96 -2.03", "Hf 0.91 -1.02 -1.70"]}, "run_times": ["the RPA on PBEsol's orbitals, in the DFT code, 2 runs (108 to 114 atoms): 78 to 84 s each on one H100.", "the RPA on PBEsol's orbitals, for the free adsorbate, in the DFT code (6 atoms): 27 s on one H200."]}